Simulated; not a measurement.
{"formula": "LiYCu2P2", "space_group": "P-3m1", "property": "surface energy and work function", "of": {"face": "(0 1 -1 1)", "terminations": ["Li, with Cu at 0.50 Å beneath it as cut", "Cu, with P at 0.81 Å beneath it as cut"]}, "method": {"name": "r²SCAN on a slab", "program": "dft", "known_error": "In our r²SCAN tests, work functions were 0.2 eV too low on average and up to 0.7 (37 faces of 16 crystals), and five elements' mean surface energies within 21% of measurement; compounds' are untested."}, "notes": ["The surface stress is rough: in our test on one face of a metal, it went from 0.8 to 1.9 N/m with the mesh and the thickness.", "The cut breaks 13.6 Y–Cu (3.16 Å), 10.2 Li–Cu (2.55 Å), 10.2 Li–P (2.77 Å), 6.8 Cu–P (2.33 Å), 6.8 Y–P (2.87 Å) and 3.4 Li–Y (3.30 Å) bonds per nm², for the two new faces together.", "The slab's two sides differ, so its energy and stress are their means, and any pair of numbers is in the order of the terminations.", "The slab is bare and stoichiometric. A learned potential (PET-OMat) chose its cut and starting positions, from which r²SCAN relaxed it, with its middle held. A reconstruction may have been missed, and no other thickness was tried."], "structure": {"cell": {"a": 3.964, "c": 6.599}, "sites": [["Li", "1a", 0, 0, 0], ["Y", "1b", 0, 0, 0.5], ["Cu", "2d", "1/3", "2/3", 0.1689], ["P", "2d", "1/3", "2/3", 0.7634]], "relaxed_in": "r²SCAN", "starting_structure": "a calculated one from the Materials Project", "slab": {"atoms": 30, "thickness_A": 15.2, "surface_cell": {"a": 3.96, "b": 7.7, "gamma": 104.9}}}, "values": {"mean_surface_energy_J_per_m2": 0.96, "work_function_eV": [2.21, 3.92], "mean_tensile_surface_stress_averaged_over_directions_N_per_m": 1.3, "outer_atoms_move_out_from_slab_middle_A": [{"Li": -0.09}, {"Cu": -0.46}]}, "ground_state": {"method": "r²SCAN", "program": "dft", "energy_above_hull_meV_per_atom": 0, "magnetic_order": "none"}, "notes_on_the_results": {"notes": ["Another cut of this face gives 0.87 J/m²."]}, "run_times": {"this_property": ["The learned potential PET-OMat, first guess at the structure, which DFT may not use (6 atoms): 10 s on 4 vCPUs (AMD EPYC).", "The learned potential PET-OMat, screening and relaxations of candidate slabs, 3 runs (at most 112 atoms): from 67 s (1 face) to 3.3 min (12 faces) on 16 vCPUs (AMD EPYC), summing to 5.6 min.", "r²SCAN relaxation in a fixed cell, 4 runs (cell with vacuum): from 39 s (24 atoms, 60 k-points, 5 steps) to 2.1 min (30 atoms, 50 k-points, 6 steps) on 16 vCPUs, summing to 6.3 min.", "r²SCAN single point, 7 runs: from 25 s (12 atoms, 1,232 k-points) to 3.7 min (60 atoms, 56 k-points, cell with vacuum) on 16 vCPUs, summing to 8.1 min.", "r²SCAN single point (6 atoms, 2,464 k-points): 1.8 min on 4 vCPUs (Intel Xeon).", "Together these used 5.5 vCPU-hours.", "These runs were for 4 cuts of its faces together."]}}